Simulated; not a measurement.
{"formula": "Tl2PdF5", "space_group": "P4/mmm", "property": "lattice thermal conductivity", "of": {"temperature_K": 300}, "method": {"name": "harmonic phonons by finite displacements in r²SCAN", "program": "Our DFT code for the forces and phonopy 4.13 for the interpolation, with our own scripts for the force constants and sums", "known_error": "In our tests of r²SCAN, 11 of 136 crystals with a measured structure had an imaginary mode, and in 7 crystals whose lowest mode was at 20i to 73i cm⁻¹, VASP's lay within 9 cm⁻¹ of it."}, "notes": ["The vibrations are calculated without spin–orbit coupling, which can shift them with such heavy atoms.", "The remaining notes are on the crystal's structure and ground state.", "r²SCAN can choose the wrong magnetic order, or give one to a crystal that really has none."], "caution": "Some of these results are doubtful; see the notes after them.", "structure": {"cell": {"a": 5.997, "c": 4.242}, "sites": [["Tl", "2e", 0, 0.5, 0.5], ["Pd", "1a", 0, 0, 0], ["F", "1b", 0, 0, 0.5], ["F", "4j", 0.231, 0.231, 0]], "relaxed_in": "r²SCAN", "starting_structure": "a calculated one from the Alexandria database"}, "values": {"conductivity_W_per_m_K": null}, "ground_state": {"method": "r²SCAN", "program": "our DFT code", "energy_above_hull_meV_per_atom": 44, "magnetic_order": "antiferromagnetic"}, "notes_on_the_results": {"notes": ["No conductivity was calculated, since the Boltzmann equation needs every phonon to be real.", "There are imaginary modes at 4 of the 6 wavevectors that were calculated. The lowest calculated mode is 9i cm⁻¹ at Z. It has 70% of its kinetic energy on F and 30% on Tl. F moves furthest. So the crystal would probably distort at 0 K, unless zero-point motion prevents it. Heat can make such a structure stable, which harmonic phonons can't show.", "The remaining notes are on the crystal's structure and ground state.", "Without a U, the gap in r²SCAN of a compound with moments on an open d shell can be several times too narrow."]}, "run_times": {"this_property": ["Our DFT code, r²SCAN single point (16 atoms, 96 k-points, spin-polarised): 31 s on 4 vCPUs (Intel Xeon).", "Our DFT code, r²SCAN single point, 27 runs (spin-polarised): from 7 s (16 atoms, 96 k-points) to 83 s (32 atoms, 48 k-points) on 16 vCPUs, summing to 13 min.", "Our DFT code, PBEsol+U single point, 4 runs (16 atoms, 3×3×3 k-mesh, spin-polarised): from 7 s to 11 s on 4 vCPUs (Intel Xeon), summing to 32 s.", "Our DFT code, PBEsol+U search for the lowest filling of the orbitals, 2 runs (16 atoms, 2×2×2 k-mesh, spin-polarised, light settings): 5 to 12 s each on 4 vCPUs (Intel Xeon).", "Our DFT code, PBEsol+U relaxation (16 atoms, 3×3×3 k-mesh, spin-polarised, 7 steps): 19 s on 4 vCPUs (Intel Xeon).", "Our DFT code, PBEsol+U relaxation (16 atoms, 5×5×5 k-mesh, spin-polarised, 3 steps): 10 s on 16 vCPUs (Intel Xeon).", "Our DFT code, PBEsol+U single point with band energies, 2 runs (16 atoms, 5×5×5 k-mesh, spin-polarised): 8 s (bands at 39 k-points) and 14 s (bands at 30 k-points) on 16 vCPUs.", "Our DFT code, PBEsol+U DFPT permittivity and Born charges with their ground state (16 atoms, 4×4×4 k-mesh, 6×6×6 k-mesh for the density and further k-points of its own for the field's response, spin-polarised): 1.9 min on 16 vCPUs (Intel Xeon).", "phonopy, phonon spectrum and thermal properties from given force constants (8 atoms): 2 s on 4 vCPUs (Intel Xeon).", "phonopy, phonon density of states from given force constants (8 atoms): 1 s on 4 vCPUs (Intel Xeon).", "Together these used 4.2 vCPU-hours."]}}